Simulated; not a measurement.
{"material": "amorphous Ta₀.₉La₀.₁O₂.₄ on GaN", "family": "amorphous insulators on GaN and silicon carbide", "design": {"channel": "GaN", "host": "Ta", "guest": "La", "share": 0.1, "nitrogen": 0}, "what": "one periodic stack of amorphous Ta₀.₉La₀.₁O₂.₄ and GaN(0001), with two interfaces", "formula": "Ga120La3Ta27H18N120O81", "method": "Quenched from the melt with the learned potential PET-MAD, and partly relaxed in r²SCAN with the channel's inner planes held. The barriers use this stack's line-up, HSE06 edges for the channel, and dielectric-dependent PBE0 edges for the vibrating glass. The channel is two mirrored halves, whose backs are capped with hydrogen and face each other across a gap.", "check_against_measurements": {"summary": "Barriers for holes were compared with 18 photoemission values from three groups, mostly of simple oxides on GaN. A change of insulator within one group's values was 0.63 eV off, against 1.03 eV for predicting no change, but among the metal oxides alone it was hardly better than predicting no change. Barriers for electrons failed the same check (1.6 eV off, no better than no change), and oxynitrides, the interface's own dipole and the other properties are unchecked.", "properties": {"barrier for holes": {"bar": "missed, with an error in a change of 0.63 eV, where 0.5 was allowed and predicting no change gives 1.03", "least_change_taken_as_resolved": "0.65 eV"}}, "failed": {"barrier for electrons": "an error in a change of 1.63 eV, against a bar of 0.50 and 1.60 for predicting no change"}}, "known_limit": "Against 12 measured cases on GaN and SiC, ten of this method's conduction edges were within about 0.8 eV, as often high as low. MgO's was about 3 eV too low, and that of an oxide of Al and Ti 1.5 eV too high. So a change in the barrier for electrons between insulators was no better than predicting none.", "caveats": ["By our own rule, a cell is partly crystallised if its cations' strongest Bragg peak is over half a perfect crystal's. Glassy ones have 0.15 to 0.4 of it, and some lie between.", "The hybrid's gaps of these glasses can miss those of real films by about 2 eV either way. Silica's is 9.9 eV against a measured 8.9 (Afanas'ev and Stesmans, 2000), and MgO's barriers on GaN are 2.3 eV for holes and 0.1 for electrons, against a measured 1.2 and 2.8 (Supardan and colleagues, 2019)."], "against_photoemission": "This very pair wasn't compared. In the check's Ta₂O₅ on GaN, the insulator's conduction edge over the channel's valence edge is 0.78 eV above one group's measured value, and the barrier for holes is 0.44 eV above one group's measured value. This design may miss by another amount.", "quench_ps": 13.8, "partly_crystallised": false, "strongest_bragg_peak_of_the_cations": 0.323, "barriers_ev": {"electrons": 1.327, "holes": 1.09}, "r2scan_gap_at_one_k_point_ev": 2.302, "largest_force_left_ev_angstrom": 0.171, "structure_from_learned_potential": {"lattice_angstrom": [[9.567, 5.524, 0.0], [-9.567, 5.524, 0.0], [0.0, 0.0, 46.326]], "sites_fractional": [["Ga", 0.9932, 0.5043, 0.6081], ["Ga", 0.1599, 0.8336, 0.606], ["Ga", 0.9939, 0.0029, 0.6081], ["Ga", 0.1608, 0.3361, 0.605], ["Ga", 0.3287, 0.6636, 0.6059], ["Ga", 0.3222, 0.1652, 0.6026], ["Ga", 0.496, 0.4953, 0.6046], ["Ga", 0.6602, 0.8306, 0.6068], ["Ga", 0.4918, 0.0002, 0.6046], ["Ga", 0.6576, 0.3326, 0.6051], ["Ga", 0.8276, 0.6705, 0.6016], ["Ga", 0.8251, 0.1682, 0.6035], ["N", 0.163, 0.6674, 0.5932], ["N", 0.3251, 0.9972, 0.5908], ["N", 0.1556, 0.1676, 0.5912], ["N", 0.3298, 0.4982, 0.5915], ["N", 0.4948, 0.8335, 0.5927], ["N", 0.4918, 0.3298, 0.5906], ["N", 0.6583, 0.6658, 0.5908], ["N", 0.8251, 0.9976, 0.5926], ["N", 0.6579, 0.1665, 0.5916], ["N", 0.8266, 0.4998, 0.5919], ["N", 0.9989, 0.8402, 0.5915], ["N", 0.9938, 0.3393, 0.5919], ["Ga", 0.1661, 0.6666, 0.5503], ["Ga", 0.3321, 0.9991, 0.5491], ["Ga", 0.1643, 0.1665, 0.5494], ["Ga", 0.3328, 0.4995, 0.5495], ["Ga", 0.4997, 0.8332, 0.5501], ["Ga", 0.4993, 0.3332, 0.5489], ["Ga", 0.665, 0.6668, 0.549], ["Ga", 0.8326, 0.9989, 0.5502], ["Ga", 0.6653, 0.1666, 0.5493], ["Ga", 0.8331, 0.4993, 0.5496], ["Ga", 0.0013, 0.8359, 0.5495], ["Ga", 0.9997, 0.335, 0.5498], ["N", 0.0, 0.5, 0.5358], ["N", 0.1667, 0.8333, 0.5358], ["N", 0.0, 0.0, 0.5358], ["N", 0.1667, 0.3333, 0.5358], ["N", 0.3333, 0.6667, 0.5358], ["N", 0.3333, 0.1667, 0.5358], ["N", 0.5, 0.5, 0.5358], ["N", 0.6667, 0.8333, 0.5358], ["N", 0.5, 0.0, 0.5358], ["N", 0.6667, 0.3333, 0.5358], ["N", 0.8333, 0.6667, 0.5358], ["N", 0.8333, 0.1667, 0.5358], ["Ga", 0.0, 0.5, 0.4935], ["Ga", 0.1667, 0.8333, 0.4935], ["Ga", 0.0, 0.0, 0.4935], ["Ga", 0.1667, 0.3333, 0.4935], ["Ga", 0.3333, 0.6667, 0.4935], ["Ga", 0.3333, 0.1667, 0.4935], ["Ga", 0.5, 0.5, 0.4935], ["Ga", 0.6667, 0.8333, 0.4935], ["Ga", 0.5, 0.0, 0.4935], ["Ga", 0.6667, 0.3333, 0.4935], ["Ga", 0.8333, 0.6667, 0.4935], ["Ga", 0.8333, 0.1667, 0.4935], ["N", 0.1667, 0.6667, 0.4797], ["N", 0.3333, 1.0, 0.4797], ["N", 0.1667, 0.1667, 0.4797], ["N", 0.3333, 0.5, 0.4797], ["N", 0.5, 0.8333, 0.4797], ["N", 0.5, 0.3333, 0.4797], ["N", 0.6667, 0.6667, 0.4797], ["N", 0.8333, 1.0, 0.4797], ["N", 0.6667, 0.1667, 0.4797], ["N", 0.8333, 0.5, 0.4797], ["N", 0.0, 0.8333, 0.4797], ["N", 1.0, 0.3333, 0.4797], ["Ga", 0.1667, 0.6667, 0.4375], ["Ga", 0.3333, 1.0, 0.4375], ["Ga", 0.1667, 0.1667, 0.4375], ["Ga", 0.3333, 0.5, 0.4375], ["Ga", 0.5, 0.8333, 0.4375], ["Ga", 0.5, 0.3333, 0.4375], ["Ga", 0.6667, 0.6667, 0.4375], ["Ga", 0.8333, 1.0, 0.4375], ["Ga", 0.6667, 0.1667, 0.4375], ["Ga", 0.8333, 0.5, 0.4375], ["Ga", 0.0, 0.8333, 0.4375], ["Ga", 1.0, 0.3333, 0.4375], ["N", 0.0, 0.5, 0.4237], ["N", 0.1667, 0.8333, 0.4237], ["N", 0.0, 0.0, 0.4237], ["N", 0.1667, 0.3333, 0.4237], ["N", 0.3333, 0.6667, 0.4237], ["N", 0.3333, 0.1667, 0.4237], ["N", 0.5, 0.5, 0.4237], ["N", 0.6667, 0.8333, 0.4237], ["N", 0.5, 0.0, 0.4237], ["N", 0.6667, 0.3333, 0.4237], ["N", 0.8333, 0.6667, 0.4237], ["N", 0.8333, 0.1667, 0.4237], ["Ga", 0.0, 0.5, 0.3814], ["Ga", 0.1667, 0.8333, 0.3814], ["Ga", 0.0, 0.0, 0.3814], ["Ga", 0.1667, 0.3333, 0.3814], ["Ga", 0.3333, 0.6667, 0.3814], ["Ga", 0.3333, 0.1667, 0.3814], ["Ga", 0.5, 0.5, 0.3814], ["Ga", 0.6667, 0.8333, 0.3814], ["Ga", 0.5, 0.0, 0.3814], ["Ga", 0.6667, 0.3333, 0.3814], ["Ga", 0.8333, 0.6667, 0.3814], ["Ga", 0.8333, 0.1667, 0.3814], ["N", 0.1667, 0.6667, 0.3676], ["N", 0.3333, 1.0, 0.3676], ["N", 0.1667, 0.1667, 0.3676], ["N", 0.3333, 0.5, 0.3676], ["N", 0.5, 0.8333, 0.3676], ["N", 0.5, 0.3333, 0.3676], ["N", 0.6667, 0.6667, 0.3676], ["N", 0.8333, 1.0, 0.3676], ["N", 0.6667, 0.1667, 0.3676], ["N", 0.8333, 0.5, 0.3676], ["N", 0.0, 0.8333, 0.3676], ["N", 1.0, 0.3333, 0.3676], ["H", 0.3333, 1.0, 0.3456], ["H", 0.1667, 0.1667, 0.3456], ["H", 0.3333, 0.5, 0.3456], ["H", 0.5, 0.8333, 0.3456], ["H", 0.6667, 0.6667, 0.3456], ["H", 0.6667, 0.1667, 0.3456], ["H", 0.8333, 0.5, 0.3456], ["H", 0.0, 0.8333, 0.3456], ["H", 1.0, 0.3333, 0.3456], ["Ga", 0.9994, 0.5028, 0.9998], ["Ga", 0.1645, 0.8334, 0.0011], ["Ga", 0.9991, 0.0008, 0.0018], ["Ga", 0.1697, 0.3378, 0.9995], ["Ga", 0.3349, 0.6686, 0.0014], ["Ga", 0.3332, 0.1658, 0.9983], ["Ga", 0.4983, 0.502, 0.0003], ["Ga", 0.6684, 0.8332, 0.9997], ["Ga", 0.5006, 0.0011, 0.0008], ["Ga", 0.6709, 0.3342, 0.9988], ["Ga", 0.8305, 0.6651, 0.0009], ["Ga", 0.8344, 0.1651, 0.0007], ["N", 0.1664, 0.6677, 0.0139], ["N", 0.3337, 0.0006, 0.0139], ["N", 0.169, 0.1696, 0.0132], ["N", 0.3339, 0.5013, 0.0152], ["N", 0.5032, 0.8365, 0.0137], ["N", 0.5015, 0.3336, 0.0118], ["N", 0.6649, 0.6666, 0.0145], ["N", 0.8315, 0.9995, 0.015], ["N", 0.6682, 0.1681, 0.014], ["N", 0.8319, 0.4992, 0.0146], ["N", 0.9969, 0.8322, 0.0144], ["N", 0.0001, 0.3348, 0.0128], ["Ga", 0.1665, 0.6666, 0.056], ["Ga", 0.3336, 0.0005, 0.0559], ["Ga", 0.1677, 0.1677, 0.0556], ["Ga", 0.3336, 0.5, 0.0564], ["Ga", 0.5011, 0.834, 0.0559], ["Ga", 0.5006, 0.3334, 0.055], ["Ga", 0.6664, 0.6668, 0.0561], ["Ga", 0.8326, 0.9996, 0.0565], ["Ga", 0.6671, 0.1673, 0.0559], ["Ga", 0.8329, 0.4995, 0.0561], ["Ga", 0.9992, 0.8328, 0.0563], ["Ga", 0.0003, 0.3337, 0.0555], ["N", 0.0, 0.5, 0.0699], ["N", 0.1667, 0.8333, 0.0699], ["N", 0.0, 0.0, 0.0699], ["N", 0.1667, 0.3333, 0.0699], ["N", 0.3333, 0.6667, 0.0699], ["N", 0.3333, 0.1667, 0.0699], ["N", 0.5, 0.5, 0.0699], ["N", 0.6667, 0.8333, 0.0699], ["N", 0.5, 0.0, 0.0699], ["N", 0.6667, 0.3333, 0.0699], ["N", 0.8333, 0.6667, 0.0699], ["N", 0.8333, 0.1667, 0.0699], ["Ga", 0.0, 0.5, 0.1121], ["Ga", 0.1667, 0.8333, 0.1121], ["Ga", 0.0, 0.0, 0.1121], ["Ga", 0.1667, 0.3333, 0.1121], ["Ga", 0.3333, 0.6667, 0.1121], ["Ga", 0.3333, 0.1667, 0.1121], ["Ga", 0.5, 0.5, 0.1121], ["Ga", 0.6667, 0.8333, 0.1121], ["Ga", 0.5, 0.0, 0.1121], ["Ga", 0.6667, 0.3333, 0.1121], ["Ga", 0.8333, 0.6667, 0.1121], ["Ga", 0.8333, 0.1667, 0.1121], ["N", 0.1667, 0.6667, 0.1259], ["N", 0.3333, 1.0, 0.1259], ["N", 0.1667, 0.1667, 0.1259], ["N", 0.3333, 0.5, 0.1259], ["N", 0.5, 0.8333, 0.1259], ["N", 0.5, 0.3333, 0.1259], ["N", 0.6667, 0.6667, 0.1259], ["N", 0.8333, 1.0, 0.1259], ["N", 0.6667, 0.1667, 0.1259], ["N", 0.8333, 0.5, 0.1259], ["N", 0.0, 0.8333, 0.1259], ["N", 1.0, 0.3333, 0.1259], ["Ga", 0.1667, 0.6667, 0.1682], ["Ga", 0.3333, 1.0, 0.1682], ["Ga", 0.1667, 0.1667, 0.1682], ["Ga", 0.3333, 0.5, 0.1682], ["Ga", 0.5, 0.8333, 0.1682], ["Ga", 0.5, 0.3333, 0.1682], ["Ga", 0.6667, 0.6667, 0.1682], ["Ga", 0.8333, 1.0, 0.1682], ["Ga", 0.6667, 0.1667, 0.1682], ["Ga", 0.8333, 0.5, 0.1682], ["Ga", 0.0, 0.8333, 0.1682], ["Ga", 1.0, 0.3333, 0.1682], ["N", 0.0, 0.5, 0.182], ["N", 0.1667, 0.8333, 0.182], ["N", 0.0, 0.0, 0.182], ["N", 0.1667, 0.3333, 0.182], ["N", 0.3333, 0.6667, 0.182], ["N", 0.3333, 0.1667, 0.182], ["N", 0.5, 0.5, 0.182], ["N", 0.6667, 0.8333, 0.182], ["N", 0.5, 0.0, 0.182], ["N", 0.6667, 0.3333, 0.182], ["N", 0.8333, 0.6667, 0.182], ["N", 0.8333, 0.1667, 0.182], ["Ga", 0.0, 0.5, 0.2243], ["Ga", 0.1667, 0.8333, 0.2243], ["Ga", 0.0, 0.0, 0.2243], ["Ga", 0.1667, 0.3333, 0.2243], ["Ga", 0.3333, 0.6667, 0.2243], ["Ga", 0.3333, 0.1667, 0.2243], ["Ga", 0.5, 0.5, 0.2243], ["Ga", 0.6667, 0.8333, 0.2243], ["Ga", 0.5, 0.0, 0.2243], ["Ga", 0.6667, 0.3333, 0.2243], ["Ga", 0.8333, 0.6667, 0.2243], ["Ga", 0.8333, 0.1667, 0.2243], ["N", 0.1667, 0.6667, 0.2381], ["N", 0.3333, 1.0, 0.2381], ["N", 0.1667, 0.1667, 0.2381], ["N", 0.3333, 0.5, 0.2381], ["N", 0.5, 0.8333, 0.2381], ["N", 0.5, 0.3333, 0.2381], ["N", 0.6667, 0.6667, 0.2381], ["N", 0.8333, 1.0, 0.2381], ["N", 0.6667, 0.1667, 0.2381], ["N", 0.8333, 0.5, 0.2381], ["N", 0.0, 0.8333, 0.2381], ["N", 1.0, 0.3333, 0.2381], ["H", 0.3333, 1.0, 0.2601], ["H", 0.1667, 0.1667, 0.2601], ["H", 0.3333, 0.5, 0.2601], ["H", 0.5, 0.8333, 0.2601], ["H", 0.6667, 0.6667, 0.2601], ["H", 0.6667, 0.1667, 0.2601], ["H", 0.8333, 0.5, 0.2601], ["H", 0.0, 0.8333, 0.2601], ["H", 1.0, 0.3333, 0.2601], ["O", 0.5603, 0.1601, 0.9065], ["O", 0.4931, 0.5266, 0.9606], ["O", 0.4981, 0.3632, 0.8563], ["La", 0.2182, 0.7793, 0.8222], ["Ta", 0.2348, 0.4461, 0.7873], ["Ta", 0.3166, 0.011, 0.6632], ["O", 0.0864, 0.3405, 0.7572], ["O", 0.4245, 0.0326, 0.8522], ["Ta", 0.1753, 0.7082, 0.8921], ["Ta", 0.6446, 0.6521, 0.9345], ["Ta", 0.5816, 0.3939, 0.6773], ["O", 0.7295, 0.3473, 0.7783], ["O", 0.0964, 0.9813, 0.9121], ["O", 0.8358, 0.1732, 0.7752], ["O", 0.6284, 0.3353, 0.6441], ["O", 0.327, 0.8901, 0.7699], ["O", 0.8351, 0.3715, 0.9075], ["O", 0.3399, 0.6318, 0.645], ["O", 0.794, 0.651, 0.8621], ["Ta", 0.5043, 0.9198, 0.776], ["Ta", 0.9278, 0.797, 0.8802], ["O", 0.5737, 0.6909, 0.85], ["O", 0.9872, 0.5533, 0.6467], ["Ta", 0.4893, 0.1279, 0.7212], ["Ta", 0.0077, 0.1488, 0.771], ["Ta", 0.4877, 0.6424, 0.6654], ["O", 0.4561, 0.0012, 0.6443], ["O", 0.3357, 0.1586, 0.8979], ["O", 0.9138, 0.9484, 0.8604], ["O", 0.9965, 0.1388, 0.9126], ["O", 0.8602, 0.7329, 0.7677], ["O", 0.3284, 0.1473, 0.9587], ["Ta", 0.75, 0.53, 0.7678], ["Ta", 0.7557, 0.2261, 0.8054], ["Ta", 0.2431, 0.99, 0.934], ["O", 0.9791, 0.0315, 0.6477], ["O", 0.5931, 0.058, 0.7394], ["O", 0.0381, 0.5541, 0.8667], ["Ta", 0.4962, 0.1957, 0.8711], ["O", 0.1955, 0.3817, 0.9612], ["La", 0.5641, 0.8868, 0.8597], ["O", 0.9769, 0.0104, 0.9632], ["O", 0.809, 0.8219, 0.9132], ["O", 0.8474, 0.7195, 0.6402], ["O", 0.8778, 0.5328, 0.7405], ["O", 0.152, 0.8434, 0.6484], ["O", 0.8149, 0.1351, 0.9604], ["O", 0.9653, 0.2577, 0.8662], ["O", 0.3889, 0.4697, 0.8127], ["O", 0.5084, 0.4921, 0.645], ["O", 0.7038, 0.0239, 0.9136], ["Ta", 0.5532, 0.5282, 0.8345], ["O", 0.345, 0.9645, 0.7024], ["O", 0.315, 0.7469, 0.8651], ["O", 0.1938, 0.5776, 0.915], ["O", 0.1351, 0.3342, 0.6447], ["O", 0.4191, 0.1668, 0.7535], ["O", 0.4645, 0.8322, 0.8122], ["O", 0.9761, 0.676, 0.9112], ["Ta", 0.6628, 0.1475, 0.9372], ["O", 0.3616, 0.5221, 0.7551], ["O", 0.1097, 0.9114, 0.7472], ["O", 0.4221, 0.2059, 0.687], ["O", 0.5109, 0.5129, 0.696], ["O", 0.6832, 0.523, 0.9162], ["Ta", 0.9126, 0.8354, 0.733], ["O", 0.9764, 0.5253, 0.9613], ["O", 0.198, 0.5797, 0.7972], ["O", 0.2859, 0.134, 0.6412], ["Ta", 0.5275, 0.6396, 0.7333], ["O", 0.9866, 0.8, 0.6985], ["O", 0.9402, 0.017, 0.8022], ["O", 0.4591, 0.7037, 0.7021], ["O", 0.5978, 0.5119, 0.7485], ["O", 0.6831, 0.5431, 0.8073], ["Ta", 0.1782, 0.1915, 0.896], ["O", 0.5554, 0.795, 0.7577], ["O", 0.3481, 0.6722, 0.9625], ["O", 0.6505, 0.2981, 0.7081], ["O", 0.275, 0.3751, 0.9068], ["O", 0.5181, 0.0271, 0.9606], ["O", 0.939, 0.0172, 0.74], ["O", 0.631, 0.7928, 0.6466], ["O", 0.726, 0.7557, 0.7208], ["Ta", 0.8524, 0.9999, 0.9351], ["O", 0.7925, 0.6287, 0.962], ["O", 0.0987, 0.8132, 0.8658], ["O", 0.0855, 0.275, 0.8095], ["O", 0.8967, 0.3891, 0.8241], ["Ta", 0.9772, 0.1906, 0.662], ["O", 0.1933, 0.9661, 0.8086], ["O", 0.6935, 0.8265, 0.9598], ["Ta", 0.3134, 0.5292, 0.9364], ["Ta", 0.9679, 0.1143, 0.838], ["O", 0.7732, 0.5364, 0.684], ["O", 0.1554, 0.8581, 0.9623], ["Ta", 0.8897, 0.3713, 0.8662], ["O", 0.496, 0.6462, 0.9139], ["O", 0.8269, 0.1843, 0.6432], ["O", 0.7027, 0.3238, 0.9584], ["O", 0.1922, 0.1722, 0.771], ["O", 0.1544, 0.1839, 0.8568], ["O", 0.686, 0.2654, 0.8554], ["O", 0.5677, 0.0898, 0.7984], ["La", 0.8599, 0.3222, 0.7321], ["Ta", 0.9384, 0.6733, 0.6663], ["O", 0.2987, 0.8798, 0.9125], ["Ta", 0.2422, 0.0294, 0.772], ["Ta", 0.8471, 0.5176, 0.9345], ["O", 0.7774, 0.0882, 0.8316], ["O", 0.9557, 0.228, 0.6998]]}, "structure_after_r2scan": {"lattice_angstrom": [[9.567, 5.524, 0.0], [-9.567, 5.524, 0.0], [0.0, 0.0, 46.326]], "sites_fractional": [["Ga", 0.0027, 0.5053, 0.6062], ["Ga", 0.1672, 0.8353, 0.6059], ["Ga", 0.9991, 0.0039, 0.608], ["Ga", 0.1661, 0.3371, 0.6051], ["Ga", 0.3346, 0.6668, 0.6065], ["Ga", 0.3291, 0.1673, 0.6046], ["Ga", 0.4967, 0.4971, 0.603], ["Ga", 0.6665, 0.8319, 0.6064], ["Ga", 0.4988, 0.0011, 0.604], ["Ga", 0.6654, 0.3377, 0.6054], ["Ga", 0.8322, 0.6688, 0.6041], ["Ga", 0.8308, 0.1695, 0.6042], ["N", 0.1711, 0.6713, 0.5922], ["N", 0.3312, 0.0001, 0.5911], ["N", 0.1631, 0.1685, 0.5918], ["N", 0.3305, 0.501, 0.5908], ["N", 0.5013, 0.8347, 0.5923], ["N", 0.4972, 0.3309, 0.5909], ["N", 0.6658, 0.6665, 0.5911], ["N", 0.8309, 0.9998, 0.5925], ["N", 0.6644, 0.1699, 0.5919], ["N", 0.8344, 0.5024, 0.5917], ["N", 0.0018, 0.8389, 0.5926], ["N", 0.9987, 0.338, 0.5916], ["Ga", 0.1677, 0.6675, 0.55], ["Ga", 0.3326, 0.9997, 0.5494], ["Ga", 0.1657, 0.1667, 0.5498], ["Ga", 0.3322, 0.5001, 0.5493], ["Ga", 0.5002, 0.833, 0.55], ["Ga", 0.4996, 0.3325, 0.5492], ["Ga", 0.6669, 0.6671, 0.5493], ["Ga", 0.8332, 0.9994, 0.5501], ["Ga", 0.6664, 0.1674, 0.5495], ["Ga", 0.8338, 0.5002, 0.5497], ["Ga", 0.001, 0.8352, 0.5501], ["Ga", 0.0003, 0.3346, 0.5497], ["N", 0.0, 0.5, 0.5358], ["N", 0.1667, 0.8333, 0.5358], ["N", 0.0, 0.0, 0.5358], ["N", 0.1667, 0.3333, 0.5358], ["N", 0.3333, 0.6667, 0.5358], ["N", 0.3333, 0.1667, 0.5358], ["N", 0.5, 0.5, 0.5358], ["N", 0.6667, 0.8333, 0.5358], ["N", 0.5, 0.0, 0.5358], ["N", 0.6667, 0.3333, 0.5358], ["N", 0.8333, 0.6667, 0.5358], ["N", 0.8333, 0.1667, 0.5358], ["Ga", 0.0, 0.5, 0.4935], ["Ga", 0.1667, 0.8333, 0.4935], ["Ga", 0.0, 0.0, 0.4935], ["Ga", 0.1667, 0.3333, 0.4935], ["Ga", 0.3333, 0.6667, 0.4935], ["Ga", 0.3333, 0.1667, 0.4935], ["Ga", 0.5, 0.5, 0.4935], ["Ga", 0.6667, 0.8333, 0.4935], ["Ga", 0.5, 0.0, 0.4935], ["Ga", 0.6667, 0.3333, 0.4935], ["Ga", 0.8333, 0.6667, 0.4935], ["Ga", 0.8333, 0.1667, 0.4935], ["N", 0.1667, 0.6667, 0.4797], ["N", 0.3333, 1.0, 0.4797], ["N", 0.1667, 0.1667, 0.4797], ["N", 0.3333, 0.5, 0.4797], ["N", 0.5, 0.8333, 0.4797], ["N", 0.5, 0.3333, 0.4797], ["N", 0.6667, 0.6667, 0.4797], ["N", 0.8333, 1.0, 0.4797], ["N", 0.6667, 0.1667, 0.4797], ["N", 0.8333, 0.5, 0.4797], ["N", 0.0, 0.8333, 0.4797], ["N", 1.0, 0.3333, 0.4797], ["Ga", 0.1667, 0.6667, 0.4375], ["Ga", 0.3333, 1.0, 0.4375], ["Ga", 0.1667, 0.1667, 0.4375], ["Ga", 0.3333, 0.5, 0.4375], ["Ga", 0.5, 0.8333, 0.4375], ["Ga", 0.5, 0.3333, 0.4375], ["Ga", 0.6667, 0.6667, 0.4375], ["Ga", 0.8333, 1.0, 0.4375], ["Ga", 0.6667, 0.1667, 0.4375], ["Ga", 0.8333, 0.5, 0.4375], ["Ga", 0.0, 0.8333, 0.4375], ["Ga", 1.0, 0.3333, 0.4375], ["N", 0.0, 0.5, 0.4237], ["N", 0.1667, 0.8333, 0.4237], ["N", 0.0, 0.0, 0.4237], ["N", 0.1667, 0.3333, 0.4237], ["N", 0.3333, 0.6667, 0.4237], ["N", 0.3333, 0.1667, 0.4237], ["N", 0.5, 0.5, 0.4237], ["N", 0.6667, 0.8333, 0.4237], ["N", 0.5, 0.0, 0.4237], ["N", 0.6667, 0.3333, 0.4237], ["N", 0.8333, 0.6667, 0.4237], ["N", 0.8333, 0.1667, 0.4237], ["Ga", 0.0, 0.5, 0.3814], ["Ga", 0.1667, 0.8333, 0.3814], ["Ga", 0.0, 0.0, 0.3814], ["Ga", 0.1667, 0.3333, 0.3814], ["Ga", 0.3333, 0.6667, 0.3814], ["Ga", 0.3333, 0.1667, 0.3814], ["Ga", 0.5, 0.5, 0.3814], ["Ga", 0.6667, 0.8333, 0.3814], ["Ga", 0.5, 0.0, 0.3814], ["Ga", 0.6667, 0.3333, 0.3814], ["Ga", 0.8333, 0.6667, 0.3814], ["Ga", 0.8333, 0.1667, 0.3814], ["N", 0.1667, 0.6667, 0.3676], ["N", 0.3333, 1.0, 0.3676], ["N", 0.1667, 0.1667, 0.3676], ["N", 0.3333, 0.5, 0.3676], ["N", 0.5, 0.8333, 0.3676], ["N", 0.5, 0.3333, 0.3676], ["N", 0.6667, 0.6667, 0.3676], ["N", 0.8333, 1.0, 0.3676], ["N", 0.6667, 0.1667, 0.3676], ["N", 0.8333, 0.5, 0.3676], ["N", 0.0, 0.8333, 0.3676], ["N", 1.0, 0.3333, 0.3676], ["H", 0.3333, 1.0, 0.3456], ["H", 0.1667, 0.1667, 0.3456], ["H", 0.3333, 0.5, 0.3456], ["H", 0.5, 0.8333, 0.3456], ["H", 0.6667, 0.6667, 0.3456], ["H", 0.6667, 0.1667, 0.3456], ["H", 0.8333, 0.5, 0.3456], ["H", 0.0, 0.8333, 0.3456], ["H", 1.0, 0.3333, 0.3456], ["Ga", 0.0007, 0.5009, 0.0002], ["Ga", 0.1652, 0.8309, 0.0012], ["Ga", 0.0005, 0.998, 0.0017], ["Ga", 0.1711, 0.3352, 1.0], ["Ga", 0.3362, 0.6665, 0.0013], ["Ga", 0.333, 0.1614, 0.9977], ["Ga", 0.4992, 0.4992, 0.0003], ["Ga", 0.6698, 0.8304, 0.9995], ["Ga", 0.5033, 0.9995, 0.001], ["Ga", 0.6714, 0.3313, 0.9995], ["Ga", 0.8317, 0.6624, 0.0008], ["Ga", 0.8359, 0.1624, 0.0007], ["N", 0.1681, 0.6657, 0.014], ["N", 0.3352, 0.9981, 0.0138], ["N", 0.17, 0.1667, 0.0132], ["N", 0.3356, 0.4996, 0.0152], ["N", 0.505, 0.8339, 0.0137], ["N", 0.5011, 0.3301, 0.0116], ["N", 0.666, 0.664, 0.0143], ["N", 0.8329, 0.9969, 0.0149], ["N", 0.6708, 0.1664, 0.0143], ["N", 0.833, 0.4972, 0.0147], ["N", 0.9977, 0.8296, 0.0144], ["N", 0.0015, 0.3327, 0.0129], ["Ga", 0.1668, 0.6665, 0.0561], ["Ga", 0.3337, 0.0003, 0.0558], ["Ga", 0.1678, 0.1672, 0.0556], ["Ga", 0.3338, 0.4999, 0.0564], ["Ga", 0.5012, 0.8336, 0.0559], ["Ga", 0.5001, 0.3327, 0.055], ["Ga", 0.6665, 0.6665, 0.0561], ["Ga", 0.8327, 0.9993, 0.0564], ["Ga", 0.6675, 0.1671, 0.0561], ["Ga", 0.833, 0.4995, 0.0562], ["Ga", 0.9992, 0.8325, 0.0563], ["Ga", 0.0003, 0.3334, 0.0556], ["N", 0.0, 0.5, 0.0699], ["N", 0.1667, 0.8333, 0.0699], ["N", 0.0, 0.0, 0.0699], ["N", 0.1667, 0.3333, 0.0699], ["N", 0.3333, 0.6667, 0.0699], ["N", 0.3333, 0.1667, 0.0699], ["N", 0.5, 0.5, 0.0699], ["N", 0.6667, 0.8333, 0.0699], ["N", 0.5, 0.0, 0.0699], ["N", 0.6667, 0.3333, 0.0699], ["N", 0.8333, 0.6667, 0.0699], ["N", 0.8333, 0.1667, 0.0699], ["Ga", 0.0, 0.5, 0.1121], ["Ga", 0.1667, 0.8333, 0.1121], ["Ga", 0.0, 0.0, 0.1121], ["Ga", 0.1667, 0.3333, 0.1121], ["Ga", 0.3333, 0.6667, 0.1121], ["Ga", 0.3333, 0.1667, 0.1121], ["Ga", 0.5, 0.5, 0.1121], ["Ga", 0.6667, 0.8333, 0.1121], ["Ga", 0.5, 0.0, 0.1121], ["Ga", 0.6667, 0.3333, 0.1121], ["Ga", 0.8333, 0.6667, 0.1121], ["Ga", 0.8333, 0.1667, 0.1121], ["N", 0.1667, 0.6667, 0.1259], ["N", 0.3333, 1.0, 0.1259], ["N", 0.1667, 0.1667, 0.1259], ["N", 0.3333, 0.5, 0.1259], ["N", 0.5, 0.8333, 0.1259], ["N", 0.5, 0.3333, 0.1259], ["N", 0.6667, 0.6667, 0.1259], ["N", 0.8333, 1.0, 0.1259], ["N", 0.6667, 0.1667, 0.1259], ["N", 0.8333, 0.5, 0.1259], ["N", 0.0, 0.8333, 0.1259], ["N", 1.0, 0.3333, 0.1259], ["Ga", 0.1667, 0.6667, 0.1682], ["Ga", 0.3333, 1.0, 0.1682], ["Ga", 0.1667, 0.1667, 0.1682], ["Ga", 0.3333, 0.5, 0.1682], ["Ga", 0.5, 0.8333, 0.1682], ["Ga", 0.5, 0.3333, 0.1682], ["Ga", 0.6667, 0.6667, 0.1682], ["Ga", 0.8333, 1.0, 0.1682], ["Ga", 0.6667, 0.1667, 0.1682], ["Ga", 0.8333, 0.5, 0.1682], ["Ga", 0.0, 0.8333, 0.1682], ["Ga", 1.0, 0.3333, 0.1682], ["N", 0.0, 0.5, 0.182], ["N", 0.1667, 0.8333, 0.182], ["N", 0.0, 0.0, 0.182], ["N", 0.1667, 0.3333, 0.182], ["N", 0.3333, 0.6667, 0.182], ["N", 0.3333, 0.1667, 0.182], ["N", 0.5, 0.5, 0.182], ["N", 0.6667, 0.8333, 0.182], ["N", 0.5, 0.0, 0.182], ["N", 0.6667, 0.3333, 0.182], ["N", 0.8333, 0.6667, 0.182], ["N", 0.8333, 0.1667, 0.182], ["Ga", 0.0, 0.5, 0.2243], ["Ga", 0.1667, 0.8333, 0.2243], ["Ga", 0.0, 0.0, 0.2243], ["Ga", 0.1667, 0.3333, 0.2243], ["Ga", 0.3333, 0.6667, 0.2243], ["Ga", 0.3333, 0.1667, 0.2243], ["Ga", 0.5, 0.5, 0.2243], ["Ga", 0.6667, 0.8333, 0.2243], ["Ga", 0.5, 0.0, 0.2243], ["Ga", 0.6667, 0.3333, 0.2243], ["Ga", 0.8333, 0.6667, 0.2243], ["Ga", 0.8333, 0.1667, 0.2243], ["N", 0.1667, 0.6667, 0.2381], ["N", 0.3333, 1.0, 0.2381], ["N", 0.1667, 0.1667, 0.2381], ["N", 0.3333, 0.5, 0.2381], ["N", 0.5, 0.8333, 0.2381], ["N", 0.5, 0.3333, 0.2381], ["N", 0.6667, 0.6667, 0.2381], ["N", 0.8333, 1.0, 0.2381], ["N", 0.6667, 0.1667, 0.2381], ["N", 0.8333, 0.5, 0.2381], ["N", 0.0, 0.8333, 0.2381], ["N", 1.0, 0.3333, 0.2381], ["H", 0.3333, 1.0, 0.2601], ["H", 0.1667, 0.1667, 0.2601], ["H", 0.3333, 0.5, 0.2601], ["H", 0.5, 0.8333, 0.2601], ["H", 0.6667, 0.6667, 0.2601], ["H", 0.6667, 0.1667, 0.2601], ["H", 0.8333, 0.5, 0.2601], ["H", 0.0, 0.8333, 0.2601], ["H", 1.0, 0.3333, 0.2601], ["O", 0.5463, 0.1371, 0.9098], ["O", 0.4956, 0.5203, 0.9602], ["O", 0.4976, 0.3398, 0.8587], ["La", 0.2498, 0.7882, 0.8229], ["Ta", 0.2584, 0.4343, 0.787], ["Ta", 0.3397, 0.0118, 0.664], ["O", 0.1164, 0.3388, 0.7553], ["O", 0.4285, 0.0019, 0.8551], ["Ta", 0.1672, 0.6839, 0.8924], ["Ta", 0.6491, 0.6459, 0.9343], ["Ta", 0.6449, 0.3887, 0.6831], ["O", 0.8014, 0.3687, 0.7735], ["O", 0.0915, 0.9617, 0.9105], ["O", 0.8631, 0.1639, 0.7677], ["O", 0.6613, 0.365, 0.6444], ["O", 0.3513, 0.8783, 0.7732], ["O", 0.8303, 0.3452, 0.9111], ["O", 0.3612, 0.6576, 0.6459], ["O", 0.7914, 0.6379, 0.8619], ["Ta", 0.5279, 0.906, 0.7781], ["Ta", 0.9322, 0.7845, 0.8792], ["O", 0.57, 0.664, 0.8522], ["O", 0.026, 0.557, 0.6445], ["Ta", 0.5185, 0.1075, 0.7218], ["Ta", 0.0281, 0.1346, 0.7664], ["Ta", 0.503, 0.6406, 0.6634], ["O", 0.4744, 0.9999, 0.6439], ["O", 0.3299, 0.139, 0.8984], ["O", 0.9298, 0.9357, 0.8577], ["O", 0.0017, 0.1291, 0.9128], ["O", 0.8626, 0.7302, 0.776], ["O", 0.3214, 0.1313, 0.9583], ["Ta", 0.7728, 0.5331, 0.7726], ["Ta", 0.7903, 0.2161, 0.7996], ["Ta", 0.2369, 0.9734, 0.9335], ["O", 0.9886, 0.0293, 0.6475], ["O", 0.595, 0.0109, 0.7388], ["O", 0.0274, 0.5238, 0.8698], ["Ta", 0.4921, 0.1685, 0.8729], ["O", 0.2, 0.372, 0.9614], ["La", 0.5578, 0.8489, 0.8672], ["O", 0.9803, 0.9975, 0.9629], ["O", 0.8082, 0.8137, 0.9119], ["O", 0.8545, 0.6911, 0.6438], ["O", 0.9212, 0.5971, 0.7424], ["O", 0.1702, 0.8435, 0.6478], ["O", 0.8239, 0.1304, 0.9603], ["O", 0.96, 0.2269, 0.8656], ["O", 0.4074, 0.4498, 0.8133], ["O", 0.4802, 0.4885, 0.6419], ["O", 0.7086, 0.017, 0.9136], ["Ta", 0.5639, 0.5059, 0.8375], ["O", 0.3564, 0.9566, 0.7029], ["O", 0.3104, 0.7186, 0.8662], ["O", 0.1916, 0.5599, 0.9161], ["O", 0.1405, 0.3322, 0.6447], ["O", 0.4507, 0.1561, 0.7531], ["O", 0.4952, 0.8396, 0.8161], ["O", 0.9733, 0.6602, 0.9108], ["Ta", 0.6732, 0.147, 0.9374], ["O", 0.3911, 0.5059, 0.7554], ["O", 0.1311, 0.8905, 0.7547], ["O", 0.4765, 0.1985, 0.6862], ["O", 0.5802, 0.5093, 0.6928], ["O", 0.6836, 0.5131, 0.9163], ["Ta", 0.9421, 0.7959, 0.7368], ["O", 0.9784, 0.5194, 0.9615], ["O", 0.2318, 0.5757, 0.7968], ["O", 0.304, 0.1356, 0.6435], ["Ta", 0.5601, 0.6321, 0.7356], ["O", 0.0234, 0.7896, 0.6997], ["O", 0.9719, 0.012, 0.7989], ["O", 0.4771, 0.6693, 0.7036], ["O", 0.6222, 0.4967, 0.7504], ["O", 0.6914, 0.5054, 0.8106], ["Ta", 0.1817, 0.1831, 0.8958], ["O", 0.577, 0.775, 0.7611], ["O", 0.3494, 0.6642, 0.9624], ["O", 0.692, 0.2808, 0.713], ["O", 0.2812, 0.3656, 0.907], ["O", 0.5323, 0.0254, 0.9616], ["O", 0.9768, 0.9951, 0.7388], ["O", 0.6499, 0.7939, 0.6459], ["O", 0.7586, 0.7432, 0.7241], ["Ta", 0.8563, 0.9914, 0.9352], ["O", 0.7945, 0.6224, 0.9618], ["O", 0.0968, 0.7894, 0.8642], ["O", 0.0988, 0.2687, 0.8081], ["O", 0.8842, 0.3637, 0.8265], ["Ta", 0.9871, 0.1874, 0.6626], ["O", 0.252, 0.9977, 0.8114], ["O", 0.6972, 0.8198, 0.9597], ["Ta", 0.3174, 0.5197, 0.9371], ["Ta", 0.9876, 0.1051, 0.8351], ["O", 0.8486, 0.5103, 0.6881], ["O", 0.1506, 0.8438, 0.9622], ["Ta", 0.8835, 0.3399, 0.868], ["O", 0.5004, 0.6453, 0.9138], ["O", 0.8369, 0.1818, 0.6439], ["O", 0.703, 0.3196, 0.9594], ["O", 0.2222, 0.1747, 0.7694], ["O", 0.1675, 0.1814, 0.8563], ["O", 0.6823, 0.2418, 0.8621], ["O", 0.6014, 0.0962, 0.7945], ["La", 0.9331, 0.3794, 0.7306], ["Ta", 0.9778, 0.671, 0.6663], ["O", 0.2881, 0.8572, 0.9128], ["Ta", 0.2746, 0.0364, 0.7735], ["Ta", 0.8452, 0.5042, 0.9351], ["O", 0.804, 0.0829, 0.825], ["O", 0.9733, 0.2324, 0.7004]]}, "definitions": "The barrier for holes is the channel's valence edge less the insulator's, and that for electrons is the insulator's conduction edge less the channel's. By our own rule, the glass's valence edge passes over one filled level for every 20 anions, which in oxides usually puts it 0.2 to 0.7 eV under the highest, and with nitrogen can put it further. Its conduction edge passes over up to as many empty levels that are spread over fewer than ten atoms.", "run_times": ["r²SCAN and HSE06 on the channel's crystal (4 atoms): 11 s on 16 vCPUs (Intel Xeon).", "melt, quench and vibrations of the glass with PET-MAD, 6 runs (102 atoms): 1,970 to 2,643 s each on 4 vCPUs (AMD EPYC).", "r²SCAN relaxation of the glass in the DFT code, 6 runs (102 atoms): 142 to 890 s each on 16 vCPUs (AMD EPYC, Intel Xeon).", "levels of the glass in the DFT code, once with HSE06 and twice with dielectric-dependent PBE0, 6 runs (102 atoms): 246 to 553 s each on 16 vCPUs (AMD EPYC).", "melt and quench of the insulator on the channel with PET-MAD, 10 runs (279 atoms): 1,236 to 3,667 s each on 16 vCPUs (AMD EPYC).", "r²SCAN relaxation of the stack in the DFT code, 10 runs (369 atoms): 382 to 1,884 s each on 16 vCPUs (AMD EPYC, Intel Xeon)."]}